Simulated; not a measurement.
{"formula": "BaTe2F10", "space_group": "C2/c", "property": "point defect", "of": {"defect": "Te vacancy"}, "method": {"name": "r²SCAN+rVV10 supercell at one k-point, searched from several starting structures in PBEsol, corrected for its size, and set against HSE06's band edges", "program": "VASP 6.6.1, with our DFT code for the band edges and the permittivity, and pydefect 0.10.1 for the correction"}, "notes": ["Charges from +4 to −4 were calculated, in a supercell of 78 atoms whose images lie 10.0 Å apart. There, at one mean-value k-point, away from Γ, VASP relaxed 60 defect structures with PBEsol, and then, with r²SCAN+rVV10, the best at each charge that the defect held. A relaxation stops, often at its first step in the second functional, once it is predicted to gain under 4 meV more in the first or 8 meV in the second, and that gain is counted. One that runs out of steps may have up to 50 meV left. The size correction (after Kumagai and Oba) uses a static permittivity of 6.4 to 10.0 by axis.", "Only the nearest neighbours are listed, so longer bonds may be left out.", "The remaining notes are on the crystal's structure and ground state.", "The gap of a halide in r²SCAN+rVV10 is typically 25 to 35% too narrow, by our tests."], "caution": "Some of these results are doubtful; see the notes after them.", "structure": {"cell": {"a": 17.112, "b": 4.816, "c": 9.992, "beta": 111.54}, "sites": [["Ba", "4e", 0, 0.04, 0.25], ["Te", "8f", 0.1606, 0.452, 0.5642], ["F", "8f", 0.061, 0.2538, 0.555], ["F", "8f", 0.0737, 0.4389, 0.8695], ["F", "8f", 0.1094, 0.2747, 0.1522], ["F", "8f", 0.1676, 0.0968, 0.4625], ["F", "8f", 0.2024, 0.2612, 0.7485]], "relaxed_in": "r²SCAN+rVV10", "starting_structure": "a calculated one from the Materials Project"}, "values": {"stable_charges": null, "transition_levels": null, "formation_energy_with_fermi_level_at_valence_band_top_eV": null, "formation_energy_with_fermi_level_in_mid_gap_eV": null}, "ground_state": {"method": "r²SCAN+rVV10", "program": "our DFT code", "energy_above_hull_meV_per_atom": 0, "magnetic_order": "none"}, "notes_on_the_results": {"notes": ["The band edges are HSE06's, by our DFT code, 6.6 eV apart. Aligned by the mean electrostatic potential, HSE06's valence-band top lies 0.64 eV below r²SCAN+rVV10's, and its conduction-band bottom 0.41 eV above r²SCAN+rVV10's, whose gap is 5.51 eV with the supercell's settings. These values leave out spin–orbit coupling, which narrows the ground state's gap by 0.10 eV. Unless it is said below, a deep level stays put while those edges move, so its depth changes by that edge's shift.", "The defect's levels aren't settled, since at a charge of −2 a run didn't finish or didn't settle, and at a charge of +4, +1, 0, −3 and −4 the whole cell rearranged. Started from the same rearrangement, the perfect supercell gains nothing that matters in PBEsol, so the rearrangement is the defect's own, and reaches too far for this cell.", "The study goes on without counting those runs of the defect, so none of the numbers below is settled. That leaves no calculated state at a charge of +4 and −4, though one there may be stable. It may lie far lower, so any formation energy below may be far too high, and any charge beyond those that were calculated is a guess. As the Fermi level rises through the gap, the defect's charge goes from +3 to +2, then 0, then −2, then −3. (+3/+2) lies 0.43 eV above the valence-band top and 6.13 eV below the conduction-band bottom. (+2/0) lies 1.87 eV above the valence-band top and 4.69 eV below the conduction-band bottom. It takes more than one electron at once (negative U), and there the charge +1 lies 0.23 eV higher. (0/−2) lies 2.20 eV above the valence-band top and 4.36 eV below the conduction-band bottom. It takes more than one electron at once, but there the charge −1 lies 0.01 eV higher, so near that a negative U isn't shown. (−2/−3) lies 2.86 eV above the valence-band top and 3.69 eV below the conduction-band bottom.", "At a charge of −3, with one unpaired electron and 97% of the atoms' spin on two F, one F atom nearby moves 2.7 Å, and then has 1 F at 1.96 Å, while 2 other F atoms move 1.4 to 1.6 Å. At a charge of −2, one Ba atom nearby moves 2.9 Å towards the site, and then has 10 F at 2.53 to 3.06 Å, and two F have formed a bond of 1.66 Å. At a charge of 0, one F atom nearby moves 2.9 Å, into the empty site, and then has 1 F at 1.80 Å, while 2 other F atoms move 1.6 to 1.7 Å. At a charge of +2, one F atom nearby moves 2.2 Å, into the empty site, and then has 1 F at 1.40 Å, while 3 other F atoms move 1.6 to 1.8 Å. At a charge of +3, with one unpaired electron and 58% of the atoms' spin on one Te and two F, one F atom nearby moves 2.2 Å, into the empty site, and then has 1 F at 1.42 Å, while 3 other F atoms move 1.7 to 1.9 Å.", "Formation energy, not settled: 3.83 eV with the Fermi level in mid-gap (2.24 eV at the valence-band top and −6.01 eV at the conduction-band bottom), under the conditions of growth that favour the defect most, with a chemical potential, counted from the element at 0 K, of −4.31 eV for Te, in equilibrium with solid BaTeF₆ (structure by analogy) and solid TeF₆ from the Materials Project. Under the conditions that favour it least, it costs 4.31 eV more. Where the energy is below zero, the defect would form until it had moved the Fermi level.", "At a charge of −2 the defect can capture an electron from the conduction-band bottom, which frees 3.69 eV. Its luminescence isn't settled, since its levels aren't, so these numbers are only for information. The atoms then rearrange, by 41.0 amu^½ Å in mass-weighted distance, and give 2.36 eV to phonons, so the emission peaks at 1.33 eV. Of that relaxation, 0.71 eV is the correction for the cell's size, mostly for the ions' polarisation beyond it. The motion and its forces are only those within the cell. An atom moves by 1.5 Å or more, so that distance is too long if a like site lies nearer. By the forces that set off that motion, the phonons' mean energy is 71 meV, and so the Huang–Rhys factor is 33. That makes the band 0.96 eV wide at half its height in the cold, and 1.03 eV at 300 K. The two states' parabolas cross 0.19 eV up, which is the classical barrier to capture without light. Any error in HSE06's gap passes into these energies.", "At a charge of +4, +2, +1, 0, −1, −2, −3 and −4 at least one starting structure didn't settle, or rearranged the whole cell, and is left out. At a charge of −2 or above, the vacancy's holes can bond the anions around it in many ways. So further starting structures brought those anions together, or moved one towards the empty site. The most promising new structures, if any, were also relaxed in r²SCAN+rVV10, and count where it finds them clearly lower. A still lower one isn't ruled out. Not every starting structure settled in the search for a distortion that traps a hole at a charge of −2, so a lower state at a charge of −1 may have been missed.", "These further numbers aren't settled. States at a charge of +4, +1, 0, −3 and −4 aren't counted, since the whole cell rearranged. If they are counted, then by r²SCAN+rVV10's own states, at +4, +3, +2, +1, 0, −1, −2, −3 and −4, (+4/0) lies 0.65 eV above the valence-band top, (0/−4) lies 2.90 eV above the valence-band top, the uncounted state at a charge of +1 misses being stable by 0.63 eV and the uncounted state at a charge of −3 misses being stable by 0.63 eV. The formation energy in mid-gap is then 2.29 eV, under the conditions of growth that favour the defect most. At a charge of −1 the search for a trapped hole found one that is bound by 2.17 eV, but its level reached the gap's other edge, where this method can't follow it. The distortion that traps the hole costs 1.18 eV, so that its light would peak at 3.21 eV."], "on_the_method": {"known_error": "This sort of defect wasn't checked systematically, but donors' levels deeper than 0.1 eV were 0.4 eV from measured ones on average, and anion vacancies' 0.6 eV; formation energies were 0.5 eV off for Schottky and Frenkel pairs, nearly all in halides, and a like calculation of neutral oxygen vacancies was 0.8 eV off."}}, "run_times": {"this_property": ["Our DFT code, r²SCAN single point (26 atoms, 30 k-points): 13 s on 4 vCPUs (AMD EPYC).", "Our DFT code, r²SCAN single point (26 atoms, 108 k-points): 18 s on 16 vCPUs (AMD EPYC).", "Our DFT code, r²SCAN single point with band energies, 3 runs (26 atoms, 30 k-points): from 12 s (bands at 33 k-points) to 14 s (bands at 67 k-points) on 16 vCPUs (AMD EPYC), summing to 39 s.", "Our DFT code, HSE06 single point with band energies (26 atoms, 16 k-points, bands at 4 k-points): 2.2 min on 16 vCPUs (AMD EPYC).", "Our DFT code, r²SCAN single point with band energies (26 atoms, 60 k-points, bands at 4 k-points): 23 s on 4 vCPUs (Intel Xeon 6975P-C).", "Our DFT code, r²SCAN DFPT Γ-point phonons, permittivity and Born charges with their ground state (26 atoms, 30 k-points, further k-points of its own for the field's response): 77 s on 16 vCPUs (AMD EPYC).", "pydefect, finite-size charge corrections, 51 runs: 2 to 4 s each on 4 vCPUs, summing to 2.0 min.", "Its runs, timed or not, include those on the perfect crystal, and any on an element, but not those behind its hull of competing phases."]}}